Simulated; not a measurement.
{"formula": "MgGaAlSe4", "space_group": "I-4", "property": "band gap under pressure", "method": {"name": "r²SCAN+rVV10, from cells of slightly less and more volume with the shape and atoms relaxed, at 0 K", "program": "dft", "known_error": "In our tests of r²SCAN on nine mostly stiff crystals without moments, the gap's dE/d ln V was on average 1.0 eV from the measured one and its dE/dP 7 meV per GPa, though a soft crystal's error per GPa can be many times that."}, "notes": ["The remaining notes are on the crystal's structure and ground state.", "The gap in r²SCAN+rVV10 is typically 20 to 30% too narrow, by our tests."], "values": {"gap_slope_with_pressure_meV_per_GPa": 47.8, "gap_slope_with_log_volume_eV": -1.92, "least_direct_gap_slope_with_log_volume_eV": -1.92, "hydrostatic_bulk_modulus_GPa": 40.1}, "structure": {"cell": {"a": 5.734, "c": 10.713}, "sites": [["Mg", "2a", 0, 0, 0], ["Ga", "2c", 0, 0.5, 0.25], ["Al", "2b", 0, 0, 0.5], ["Se", "8g", 0.2318, 0.2414, 0.6338]], "relaxed_in": "r²SCAN+rVV10", "starting_structure": "a calculated one from the Open Quantum Materials Database"}, "ground_state": {"method": "r²SCAN+rVV10", "program": "dft", "energy_above_hull_meV_per_atom": 1, "band_gap_eV": 2.92, "magnetic_order": "none"}, "notes_on_the_results": {"notes": ["With 2% less and more volume (steps of 0.02 in ln V), and the shape and atoms relaxed, the pressure changes by +0.84 and −0.77 GPa, which is a bulk modulus of 40.1 GPa. Each 1% of volume changes a by 0.40% and c by 0.21%.", "The r²SCAN+rVV10 gap changes by +34 meV when squeezed and by −42 meV when stretched, so dE/d ln V is −1.92 eV and dE/dP is 47.8 meV per GPa.", "The gap stays direct, so the least direct gap has nearly the same slope."]}, "run_times": {"this_property": ["r²SCAN+rVV10 relaxation in a fixed cell, 5 runs (7 atoms, 245 k-points): from 6 s (1 step) to 14 s (4 steps) on 16 vCPUs, summing to 53 s.", "r²SCAN+rVV10 single point with band energies, 3 runs (7 atoms, 4×4×4 k-mesh, bands at 44 k-points): 21 s each on 4 vCPUs (AMD EPYC), summing to 63 s.", "Together these used 18 vCPU-minutes."]}}